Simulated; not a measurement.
{"formula": "La2NiTiO6", "space_group": "P2_1/c", "property": "magnetic ground state among collinear orders", "method": {"name": "r²SCAN+U (U = 2.4 eV on Ni and 1.4 eV on Ti)", "program": "dft", "known_error": "On oxides and halides with a U in our tests, it told rightly whether a magnet has a net moment or is an antiferromagnet in 158 of 184, missed measured ordered moments by 0.3 μB on average, and gave an order to 10 of 11 that really have none."}, "notes": ["The moments are spins alone, and a site's is that within a sphere whose radius is about 0.4 of its atom's shortest bond.", "A label such as O1 counts that element's sites, in the structure's order.", "In our tests on oxides of divalent Mn or Ni, the gap in r²SCAN with a U was mostly too narrow, by up to 1.8 eV."], "caution": "Some of these results are doubtful; see the notes after them.", "structure": {"cell": {"a": 5.552, "b": 5.587, "c": 9.622, "beta": 125.28}, "sites": [["La", "4e", 0.2422, 0.0351, 0.7492], ["Ni", "2a", 0, 0, 0], ["Ti", "2d", 0.5, 0, 0.5], ["O", "4e", 0.181, 0.2068, 0.4596], ["O", "4e", 0.2521, 0.72, 0.4578], ["O", "4e", 0.3349, 0.0174, 0.2571]], "relaxed_in": "r²SCAN+U (U = 2.4 eV on Ni and 1.4 eV on Ti)", "starting_structure": "a calculated one from the Open Quantum Materials Database"}, "values": {"magnetic_order": "antiferromagnetic", "kind_of_order_is_decided_in_this_method": true, "net_moment_μB_per_formula_unit": 0.0, "site_moments_μB": {"Ni": [1.69, -1.69], "O1": [0.03, -0.03], "O2": [0.04, -0.04], "O3": [0.03, -0.03]}, "list_of_orders": [{"order": "the ground state's order (spins opposed in 3/5 of the Ni–Ni pairs at 5.56 Å and none at 5.59 Å)", "energy_meV_per_magnetic_atom": -5.7}, {"order": "spins opposed in 2/5 of the Ni–Ni pairs at 5.56 Å and all at 5.59 Å", "energy_meV_per_magnetic_atom": -3.5}, {"order": "spins opposed in 2/5 of the Ni–Ni pairs at 5.56 Å and none at 5.59 Å", "energy_meV_per_magnetic_atom": -1.8}, {"order": "spins opposed in 3/5 of the Ni–Ni pairs at 5.56 Å and all at 5.59 Å", "energy_meV_per_magnetic_atom": -0.2}, {"order": "parallel spins", "energy_meV_per_magnetic_atom": 0}]}, "ground_state": {"method": "r²SCAN+U", "program": "dft", "energy_above_hull_meV_per_atom": 0}, "notes_on_the_results": {"notes": ["By their coarse meshes of k-points, the list's energies can be several meV off.", "Spins are opposed in 3/5 of the Ni–Ni pairs at 5.56 Å and in none at 5.59 Å. The spins form alternating (1 0 −2) layers, 4.5 Å apart.", "This is the lowest state found from nine collinear starts. The list's distances and energies, per Ni, are from rougher runs with fewer k-points, on the structure relaxed from parallel spins. With the full k-points, and relaxed only where that promised a gain, this state lies 5.7 meV per Ni below parallel spins. The list leaves out further states, from −0.1 up."]}}